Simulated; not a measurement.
{"formula": "SrAl2Cm2O7", "space_group": "I4/mmm", "property": "refractive index and optical absorption", "method": {"name": "r²SCAN by independent particles, moved to HSE06's gap, without excitons, local fields, phonons or spin–orbit coupling", "program": "dft", "known_error": "We have no test on magnets, and in our tests on 54 other crystals with direct gaps over 1.2 eV, it missed the refractive index measured below the gap by 3% on average."}, "notes": ["In a magnet one shift for all transitions is crude, and those within an ion's own shell, which colour many such crystals, are missing. If p, d or f levels of Cm form a band edge, spin–orbit coupling mixes them, which can brighten a weak or forbidden transition, though not one that parity forbids, and can shrink the spread between polarisations. r²SCAN misplaces the f levels of Cm, so the transitions from or to them are unreliable.", "Spin–orbit coupling, which is left out, narrows the band gap by an estimated 0.29 eV, and may move the onsets by as much.", "The onsets share the error of HSE06's gap. We have no test on such magnets, and in our tests on four magnetic dioxides of actinides HSE06 missed the measured gap by 0.3 eV on average.", "The remaining notes are on the crystal's structure and ground state.", "Nearly all the compounds of Cm from which the hull is built are copies of like elements' compounds, so a missing competing phase is likelier than usual.", "The gap in r²SCAN is typically 20 to 30% too narrow, by our tests.", "With spin–orbit coupling a gap in r²SCAN is usually too narrow, so it needn't be nearer the real one than the gap without.", "r²SCAN can choose the wrong magnetic order, or give one to a crystal that really has none."], "caution": "Some of these results are doubtful; see the notes after them.", "values": {"refractive_index_at_long_wavelengths": 1.99, "electronic_permittivity": 3.98, "refractive_index_at_589_nm": 2.03, "refractive_index_at_589_nm_by_polarisation": {"across c": 2.02, "along c": 2.03}, "birefringence_at_long_wavelengths": 0.012, "birefringence_at_589_nm": 0.01, "abbe_number": 47, "onset_of_direct_absorption_at_1_per_μm_eV": 4.99, "onset_above_band_gap_eV": 0.25, "onset_of_direct_absorption_at_10_per_μm_eV": 5.6, "direct_absorption_at_589_nm_per_μm": 0, "efficiency_of_an_ideal_solar_cell_0.5_μm_thick_by_direct_absorption_percent": 0.0}, "structure": {"cell": {"a": 3.726, "c": 20.005}, "sites": [["Sr", "2a", 0, 0, 0], ["Al", "4e", 0, 0, 0.4071], ["Cm", "4e", 0, 0, 0.1812], ["O", "2b", 0, 0, 0.5], ["O", "4e", 0, 0, 0.2985], ["O", "8g", 0, 0.5, 0.1021]], "relaxed_in": "r²SCAN", "starting_structure": "a guess, made by putting other elements into another crystal's structure, with its cell estimated from like compounds, by learned potentials and a fit to DFT's volumes"}, "ground_state": {"method": "r²SCAN", "program": "dft", "energy_above_hull_meV_per_atom": 0, "magnetic_order": "antiferromagnetic"}, "notes_on_the_results": {"notes": ["Every transition is moved up by 1.42 eV, which makes the least direct gap 4.75 eV, as in HSE06. That is also its band gap, to within 0.02 eV.", "The transition across r²SCAN's least direct gap is forbidden or nearly so: its Kane energy 2|p|²/m is under 0.01 eV. The first transition at that point whose mean Kane energy is 1 eV or more lies 1.85 eV higher.", "Some polarisation reaches 1 per μm at 4.94 eV, and at 5.23 eV all of them do, a spread of 0.30 eV. By axis, it is first reached at 5.19 eV across c and 4.94 eV along c.", "Up to 12 eV, the mean ε₂, smoothed by 0.1 eV, has peaks of 1.9 at 6.1 eV, 3.9 at 7.8 eV and 5.6 at 10.2 eV.", "The order of its spins splits polarisations that the given structure makes alike, so the spread of the onsets is unsure, and the birefringence may owe something to that order."]}, "run_times": {"this_property": ["HSE06 single point with band energies (24 atoms, 20 k-points, bands at 5 k-points, spin-polarised): 2.5 min on 16 vCPUs (AMD EPYC).", "r²SCAN single point with independent-particle optics, 2 runs (24 atoms, 144 k-points, spin-polarised): 39 s (1 k-point for the optics, 94 empty bands) and 11 min (122 empty bands, k·p interpolation between the k-points) on 16 vCPUs (Intel Xeon).", "Together these used 3.8 vCPU-hours."]}}